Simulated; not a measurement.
{"formula": "Sr3ZnIrO6", "space_group": "C2/c", "property": "dielectric response", "method": {"name": "PBEsol+U (U = 2.5 eV on Ir) perturbation theory, at 0 K, in its magnetic order", "program": "dft", "known_error": "In our tests of PBEsol on magnetic insulators, nearly all with a U, the electronic permittivity was typically 17% above the measured one (17 crystals, whose mean errors ran from 5 to 40%), and the static one typically 15% off, mostly too high, and at worst by about 43% (19, many measured at room temperature), but no tested crystal had a moment on a 4d or 5d metal."}, "notes": ["The indices and the reflectance, at normal incidence, hold well below the gap and above the vibrations, and the polarisability is by Clausius and Mossotti's relation. A single permittivity is a mean over directions, and the single index and the reflectance follow from the mean electronic permittivity. The principal indices are listed lowest first, and the birefringence is their spread.", "Tensors have x along a and y in the plane of a and b, and a Born tensor is that of the atom at its site's listed position, with a row for each direction of the field. An element's sites are numbered in the structure's order.", "The listed frequencies are harmonic, at Γ and transverse, with each degenerate set given once. Stability away from Γ wasn't calculated.", "The remaining notes are on the crystal's structure and ground state.", "The ground state's two gaps alone don't show whether spin–orbit coupling has inverted the bands.", "The magnetic orders were compared without spin–orbit coupling, which is strong on Ir, and can change which is lowest.", "r²SCAN can choose the wrong magnetic order, or give one to a crystal that really has none."], "caution": "Some of these results are doubtful; see the notes after them.", "structure": {"cell": {"a": 9.481, "b": 9.604, "c": 6.592, "beta": 92.91}, "sites": [["Sr", "4e", 0, 0.1135, 0.25], ["Sr", "8f", 0.1804, 0.4316, 0.3852], ["Zn", "4e", 0, 0.7463, 0.25], ["Ir", "4c", 0.25, 0.25, 0], ["O", "8f", 0.0564, 0.3447, 0.0268], ["O", "8f", 0.1286, 0.0899, 0.903], ["O", "8f", 0.2339, 0.3197, 0.7148]], "relaxed_in": "r²SCAN", "starting_structure": "a calculated one from the Materials Project"}, "values": {"static_permittivity": 17.0, "electronic_permittivity": 6.59, "ionic_permittivity": 10.4, "refractive_index": 2.57, "principal_refractive_indices": [2.343, 2.357, 2.955], "birefringence": 0.612, "reflectance_below_the_gap": 0.193, "electronic_polarisability_Å3_per_formula_unit": 22.9, "static_permittivity_tensor": [[19.6, 0, 2.5], [0, 15.4, 0], [2.5, 0, 15.9]], "electronic_permittivity_tensor": [[7.13, 0, 1.59], [0, 5.49, 0], [1.59, 0, 7.16]], "born_charges_e": [{"site": "Sr1", "mean": 2.64, "tensor": [[2.9, 0, -0.31], [0, 2.71, 0], [-0.57, 0, 2.31]]}, {"site": "Sr2", "mean": 2.71, "tensor": [[2.34, 0.13, -0.18], [0.17, 2.95, 0.17], [-0.1, 0.26, 2.85]]}, {"site": "Zn", "mean": 2.05, "tensor": [[2.72, 0, 1.0], [0, 1.35, 0], [1.13, 0, 2.06]]}, {"site": "Ir", "mean": 2.86, "tensor": [[2.26, 1.08, 1.26], [0.9, 2.58, -0.55], [0.69, -0.39, 3.73]]}, {"site": "O1", "mean": -1.97, "tensor": [[-2.47, 0.54, 0.06], [0.43, -1.71, -0.2], [0.03, -0.19, -1.72]]}, {"site": "O2", "mean": -2.24, "tensor": [[-2.01, -0.74, -0.6], [-0.66, -2.73, -0.26], [-0.29, -0.46, -1.99]]}, {"site": "O3", "mean": -2.28, "tensor": [[-1.81, -0.23, -0.26], [-0.17, -1.83, 0.68], [-0.27, 0.53, -3.19]]}], "infrared_active_frequencies_cm-1": [90, 111, 113, 119, 120, 122, 125, 137, 147, 167, 167, 181, 184, 191, 219, 260, 273, 284, 298, 309, 317, 344, 347, 372, 375, 400, 463, 506, 517, 530, 545, 573, 574], "permittivity_that_each_adds": [0.9, 0.14, 0.13, 0.08, 0.34, 0.45, 0.13, 0.65, 0.05, 0.95, 1.23, 0.27, 0.69, 0.0, 1.21, 0.03, 0.04, 0.02, 0.0, 0.61, 0.19, 0.0, 0.54, 0.09, 0.11, 0.23, 0.0, 0.27, 0.01, 0.33, 0.34, 0.32, 0.04], "other_optical_frequencies_cm-1": [77, 99, 111, 121, 122, 126, 139, 151, 162, 170, 171, 177, 190, 194, 207, 219, 236, 243, 310, 339, 344, 345, 371, 420, 573, 577, 580, 593, 633, 655], "highest_polar_longitudinal_frequency_cm-1": 634}, "ground_state": {"method": "r²SCAN", "program": "dft", "energy_above_hull_meV_per_atom": 0, "magnetic_order": "ferromagnetic"}, "notes_on_the_results": {"notes": ["In r²SCAN the gap is under 0.3 eV, so the crystal was relaxed again in PBEsol+U, with a U of 2.5 eV on Ir. These results are for that crystal, and the structure that is given is the one from which it began. The new cell is 1.8% smaller, and its gap on the k-mesh is 0.33 eV.", "The least direct gap is only 0.35 eV in PBEsol+U, whose gaps are usually too narrow, so the electronic permittivity and the figures that follow from it may be too large. In our tests r²SCAN's ε∞ was 7% above measurement in GaAs, but 29% in Cu₂O, whose band edge has d states.", "Of the 10.4 that the ions add to the mean permittivity, 1.23 comes from the vibration at 167 cm⁻¹ (kinetic energy 56% Sr, 22% Ir and 15% Zn), 1.21 from that at 219 cm⁻¹ (52% Zn, 25% O and 16% Ir) and 0.95 from that at 167 cm⁻¹ (62% Sr, 21% Ir and 10% Zn). The lowest vibration that adds 0.1 or more is at 90 cm⁻¹ (68% Zn, 15% Ir and 13% Sr), and adds 0.90. The polar vibrations' mean frequency, weighted by what each adds and taken over inverse squares, is 163 cm⁻¹.", "The lowest optical vibration's kinetic energy is 53% Zn, 29% Sr and 18% O, and the highest one's 100% O.", "Spin–orbit coupling may invert the bands, and these values, which leave it out, could then be far off.", "With so narrow a gap the electronic permittivity can be far off.", "The structure's symmetry forbids piezoelectricity.", "A separate calculation in HSE06, on the structure that is given, gave a mean electronic permittivity of 4.41. HSE06 was usually the nearer to measurement in our tests on magnets, so this record's electronic permittivity and indices may be too high by more than its known error says. But with so narrow a gap HSE06's can be far off too.", "The remaining notes are on the crystal's structure and ground state.", "The crystal's relaxation began in space group R-3c with 22 atoms in the primitive cell, and didn't keep that symmetry.", "Without a U, the gap in r²SCAN of a compound with moments on an open d shell can be several times too narrow."]}, "run_times": {"this_property": ["PBEsol+U single point, 8 runs (spin-polarised): from 16 s (44 atoms, 16 k-points) to 48 s (44 atoms, 64 k-points) on 16 vCPUs (AMD EPYC), summing to 3.5 min.", "PBEsol+U search for the lowest filling of the orbitals (44 atoms, 6 k-points, spin-polarised, light settings): 4.3 min on 4 vCPUs (AMD EPYC).", "PBEsol+U relaxation (44 atoms, 36 k-points, spin-polarised, 7 steps): 60 s on 16 vCPUs (AMD EPYC).", "PBEsol+U single point with band energies, 3 runs (22 atoms, 128 k-points, spin-polarised): from 14 s (bands at 15 k-points) to 34 s (bands at 115 k-points) on 16 vCPUs (AMD EPYC), summing to 68 s.", "PBEsol+U DFPT Γ-point phonons, permittivity and Born charges with their ground state (22 atoms, 128 k-points, 360-point k-mesh for the field's response in a reduced basis, spin-polarised): 61 min on 16 vCPUs (AMD EPYC).", "Together these used 18 vCPU-hours."]}}